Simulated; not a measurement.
{"formula": "AgInSn2", "space_group": "R3m", "property": "Mössbauer parameters", "of": {"nucleus": "119Sn"}, "method": {"name": "r²SCAN", "program": "dft", "known_error": "In our tests its isomer shifts missed 27 measured ones by 0.12 mm/s on average, and its splittings were typically a quarter off, and too large for tin(II)."}, "notes": ["The parameters are for atoms at rest. Velocities are for the γ ray of 23.87 keV. The splitting has the sign of eQVzz, for the excited level's tabulated quadrupole moment Q of −132 mb (Stone, IAEA, INDC(NDS)-0833, 2021). A site's number counts its element's sites in the structure's order.", "The isomer shift is against CaSnO₃ or SnO₂, from the density at the nucleus by a straight line that is fitted to the measured shifts of 27 sites. How well it ranks similar crystals hasn't been tested.", "Spin–orbit coupling is left out, which can move the gradients at and beside In and Sn. In our tests it moved some heavy elements' by next to nothing, and Bi's in Bi₂Se₃ by over half.", "The remaining notes are on the crystal's structure and ground state.", "r²SCAN puts grey tin, the reference for Sn, about 0.1 eV per atom too far below white tin, the metal (against the real difference in Mehl et al., arXiv:2010.07168). So a metal's formation energy can be about 0.1 eV too high for each Sn atom, as our fit to measured intermetallics also finds, with a wide scatter. That changes its energy above the hull only where elemental Sn is a competing phase."], "values": {"sites": {"Sn1": {"isomer_shift_mm_per_s": 2.6, "quadrupole_splitting_mm_per_s": -0.65, "Vzz_1e21_V_per_m2": 7.9, "asymmetry": 0, "Vzz_axis": "along c"}, "Sn2": {"isomer_shift_mm_per_s": 2.51, "quadrupole_splitting_mm_per_s": -0.62, "Vzz_1e21_V_per_m2": 7.44, "asymmetry": 0, "Vzz_axis": "along c"}}, "mean_isomer_shift_mm_per_s": 2.55}, "structure": {"cell": {"a": 4.514, "c": 17.756}, "sites": [["Ag", "3a", 0, 0, 0], ["In", "3a", 0, 0, 0.167], ["Sn", "3a", 0, 0, 0.4044], ["Sn", "3a", 0, 0, 0.5915]], "relaxed_in": "r²SCAN", "starting_structure": "a calculated one from the Alexandria database"}, "ground_state": {"method": "r²SCAN", "program": "dft", "energy_above_hull_meV_per_atom": 149, "magnetic_order": "none"}, "notes_on_the_results": {"notes": ["By Löwdin's projections, Sn1's valence shell holds 1.60 s and 2.53 p electrons, of which the p orbital along the axis of Vzz holds 0.77 electrons, and the two across it 0.88 each on average; Sn2's valence shell holds 1.57 s and 2.64 p electrons, of which the p orbital along the axis of Vzz holds 0.80 electrons, and the two across it 0.92 each on average. These counts move charge from anions to cations, so they compare only between sites with like neighbours, and to about 0.03 electron. In our tests an imbalance of under 0.2 electron followed the gradient poorly. In a few test crystals an s electron was worth about +3.6 mm/s of shift, and a p electron −0.4."]}, "run_times": {"this_property": ["r²SCAN single point with electric field gradients, 2 runs (4 atoms): 10 s (5,324 k-points) and 40 s (10,976 k-points) on 16 vCPUs.", "r²SCAN single point (4 atoms, 2,646 k-points): 69 s on 4 vCPUs (Intel Xeon).", "Together these used 18 vCPU-minutes."]}}